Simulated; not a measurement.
{"formula": "La6MgCu", "space_group": "I4/mmm", "property": "Bader charges", "method": {"name": "r²SCAN, with Bader's analysis of the density", "program": "our DFT code", "known_error": "In our tests on over 100 crystals, our DFT code's and VASP's mean charges of an element differed by 0.01 e in the median, and by about 0.3 e at most, in perchlorates, where our DFT code's match a calculation with all the electrons."}, "notes": ["Sites are numbered by element in the order of the structure's list, and are given only where an element's atoms differ by 0.05 e or more.", "A Bader charge is not an oxidation state: in a salt it's usually smaller, and in an alloy it also counts how the atoms share the space.", "Our own script averages the atoms' charges, and gives any maximum of the density on a bond between two like atoms of a non-metal or metalloid to those atoms.", "Electrons between the atoms, as in an electride, count as an atom's unless the density has a maximum there.", "The remaining notes are on the crystal's structure and ground state.", "r²SCAN can give a metal moments that are too large, or that the real one lacks, and can choose the wrong order."], "structure": {"cell": {"a": 5.418, "c": 18.082}, "sites": [["La", "4e", 0, 0, 0.2479], ["La", "8g", 0, 0.5, 0.105], ["Mg", "2a", 0, 0, 0], ["Cu", "2b", 0, 0, 0.5]], "relaxed_in": "r²SCAN", "starting_structure": "a calculated one from the Alexandria database"}, "values": {"mean_charges_e": {"La": 0.31, "Mg": -0.46, "Cu": -1.41}, "charges_of_unlike_sites_e": {"La1": 0.03, "La2": 0.46}, "mean_basin_volumes_Å3": {"La": 34.9, "Mg": 25.7, "Cu": 30.5}}, "ground_state": {"method": "r²SCAN", "program": "our DFT code", "energy_above_hull_meV_per_atom": 59, "magnetic_order": "antiferromagnetic"}, "run_times": {"this_property": ["Our DFT code, r²SCAN single point with Bader charges, 2 runs (16 atoms, 243 k-points, spin-polarised): 80 to 99 s each on 16 vCPUs (AMD EPYC)."]}}